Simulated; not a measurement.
{"formula": "RhO(OH)", "space_group": "Pmn2_1", "property": "lattice thermal conductivity", "of": {"temperature_K": 300}, "method": {"name": "the phonons' Boltzmann equation with three-phonon, four-phonon and isotope scattering, and wave-like tunnelling between branches, on forces from r²SCAN", "program": "The DFT code, phono3py 4.13 and FourPhonon 1.3, with our own scripts for the force constants", "known_error": "In our test of r²SCAN near 300 K on 44 crystals that are bonded in three dimensions, it lay typically 13% above single crystals' measured values and 50% above polycrystals', and one in ten was off by a factor of 2. None of those was a metal or a magnet, or held hydrogen."}, "notes": ["The conductivity is a mean over directions, for the perfect lattice as it is at 0 K, whether or not that survives to this temperature.", "The force constants were fitted to the forces in 178 randomly displaced supercells, with Born charges found by perturbation theory with r²SCAN.", "The strongest bonds set the cubic forces' share, which says little of a loosely held atom.", "The carriers' medians are weighted by the heat that each mode carries, and that of the free path needn't be the product of the other two. These medians follow whichever modes still carry the heat, so more scattering can raise them.", "Branches are counted from the lowest at each wavevector.", "The phonons' mesh has 1,485 wavevectors, and a listed mode's share of the heat is that of all its equivalent wavevectors together. The modes nearest Γ also stand for the longer waves that the mesh misses, so their shares, and those of the lowest frequencies, depend on the mesh.", "The grains' walls are taken to scatter every phonon. The values by axis within one grain include tunnelling.", "The crystal is taken as perfectly ordered, and any mixing of its elements on one kind of site, as in a solid solution, would usually lower the conductivity, and greatly if their masses differ widely.", "Hydrogen's zero-point motion is large, and its effect on the force constants is left out. In our test, r²SCAN gave LiH 1.5 times its measured conductivity, and NaH 3 times a pressed pellet's.", "An element's sites are numbered in the order in which the structure lists them.", "Wavevectors q are in the reciprocal axes of the conventional cell.", "The remaining notes are on the crystal's structure and ground state.", "In our tests on compounds of Rh, Ir, Pd, Pt or Au with oxygen or a halogen, the gap in r²SCAN was typically 30 to 50% narrower than HSE06's, which may itself be too wide."], "structure": {"cell": {"a": 3.095, "b": 4.938, "c": 4.323}, "sites": [["Rh", "2a", 0, 0.2416, 0], ["O", "2a", 0, 0.6102, 0.2333], ["O", "2a", 0, 0.8894, 0.7632], ["H", "2a", 0, 0.7312, 0.0327]], "relaxed_in": "r²SCAN", "starting_structure": "a calculated one from the Alexandria database"}, "values": {"conductivity_W_per_m_K": 110, "conductivity_by_axis_W_per_m_K": {"a": 150, "b": 91, "c": 78}, "isotopically_pure_conductivity_W_per_m_K": 110, "conductivity_in_100_nm_grains_W_per_m_K": 43, "conductivity_by_axis_within_one_100_nm_grain_W_per_m_K": {"a": 63, "b": 34, "c": 32}, "frequency_below_which_heat_is_carried_in_100_nm_grains_cm-1": {"50%": 164, "90%": 259}, "percent_of_heat_by_the_lowest_three_branches_in_100_nm_grains": 71, "lattice_thermal_diffusivity_mm2_per_s": 40, "isochoric_heat_capacity_MJ_per_m3_K": 2.71, "heat_carriers": {"median_free_path_nm": 150, "median_speed_km_per_s": 3.8, "median_lifetime_ps": 38, "percent_of_heat_capacity_that_carries_half_the_heat": 4.3}, "frequency_below_which_heat_is_carried_cm-1": {"50%": 132, "90%": 215}, "percent_of_heat_by_frequency_cm-1": {"0 to 50": 10, "50 to 100": 23, "100 to 150": 28, "150 to 200": 26, "200 to 250": 9, "250 to 300": 2, "over 300": 3}, "percent_of_heat_by_branch": {"1": 32, "2": 27, "3": 26, "4": 7, "5": 4, "6": 2, "7 to 24": 3}, "modes_that_carry_the_most_heat": [{"branch": 3, "at": "q = (1/15, 0, 0)", "equivalent_wavevectors": 2, "frequency_cm-1": 53, "speed_km_per_s": 7.3, "lifetime_ps": 280, "percent_of_heat": 2.2}, {"branch": 3, "at": "q = (1/15, 0, 1/11)", "equivalent_wavevectors": 4, "frequency_cm-1": 70, "speed_km_per_s": 6.8, "lifetime_ps": 110, "percent_of_heat": 1.3}, {"branch": 3, "at": "q = (0, 1/9, 0)", "equivalent_wavevectors": 2, "frequency_cm-1": 54, "speed_km_per_s": 7.0, "lifetime_ps": 170, "percent_of_heat": 1.3}, {"branch": 2, "at": "q = (1/15, 0, 0)", "equivalent_wavevectors": 2, "frequency_cm-1": 29, "speed_km_per_s": 4.2, "lifetime_ps": 440, "percent_of_heat": 1.2}, {"branch": 3, "at": "q = (1/15, 1/9, 1/11)", "equivalent_wavevectors": 8, "frequency_cm-1": 88, "speed_km_per_s": 6.8, "lifetime_ps": 51, "percent_of_heat": 1.1}, {"branch": 1, "at": "q = (0, 0, 1/11)", "equivalent_wavevectors": 2, "frequency_cm-1": 25, "speed_km_per_s": 3.6, "lifetime_ps": 560, "percent_of_heat": 1.1}, {"branch": 3, "at": "q = (1/15, 1/9, 0)", "equivalent_wavevectors": 4, "frequency_cm-1": 71, "speed_km_per_s": 6.8, "lifetime_ps": 86, "percent_of_heat": 1.0}, {"branch": 3, "at": "q = (0, 0, 1/11)", "equivalent_wavevectors": 2, "frequency_cm-1": 44, "speed_km_per_s": 6.3, "lifetime_ps": 170, "percent_of_heat": 1.0}], "heat_capacity_weighted_anharmonic_linewidth_percent_of_frequency": 0.26, "cubic_forces_at_classical_thermal_displacements_percent_of_harmonic": 14, "four_phonon_percent_of_heat_carrying_phonons_scattering": 7, "tunnelling_percent_of_conductivity": 0}, "ground_state": {"method": "r²SCAN", "program": "dft", "energy_above_hull_meV_per_atom": 0, "magnetic_order": "none"}, "notes_on_the_results": {"notes": ["The conductivity would be 8% higher without four-phonon scattering, and 3% lower in the relaxation-time approximation.", "Our own correction for the longest sound waves, which phono3py's mesh samples poorly, gives 7% of the conductivity.", "By the fitted force constants, the lowest optical mode at Γ is 204 cm⁻¹, moving the atoms mostly along a, with 92% of its kinetic energy on Rh; and the lowest mode of the waves that double the cell, at q = (0, 1/2, 0), is 123 cm⁻¹, moving the atoms mostly along a, with 79% of its kinetic energy on Rh and 21% on O (15% on O2). A mode can be low because its atoms are heavy, so these shares needn't show which atom is held most loosely.", "A separate calculation of its harmonic spectrum, by frozen waves, found no imaginary mode at its own wavevectors."]}, "run_times": {"this_property": ["Drawing of randomly displaced supercells: 2 s on 4 vCPUs (AMD EPYC).", "r²SCAN single point, 40 runs: from 4 s (40 atoms, 24 k-points) to 28 s (40 atoms, 48 k-points) on 16 vCPUs, summing to 7.2 min.", "r²SCAN single point, 142 runs: from 6 s (24 atoms, 3×3×3 k-mesh) to 33 s (40 atoms, 18 k-points) on 4 vCPUs, summing to 38 min.", "r²SCAN DFPT permittivity and Born charges with their ground state (8 atoms, 210 k-points, further k-points of its own for the field's response): 7 s on 16 vCPUs (Intel Xeon).", "phono3py and FourPhonon, phonon Boltzmann transport with three-phonon scattering and randomly sampled four-phonon processes, after a fit of force constants to given forces (8 atoms, 1,485 three-phonon q-points): 5.4 min on 16 vCPUs (AMD EPYC).", "Together these used 5.9 vCPU-hours."]}}